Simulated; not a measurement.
{"formula": "Na4SnO4", "space_group": "P-1", "property": "surface energy and band edges", "of": {"face": "(2 -2 1)", "termination": "NaO (out of Na4SnO4), with Na3SnO3 (out of Na4SnO4) at 1.59 Å and Na4SnO4 at 3.22 Å beneath it as cut"}, "method": {"name": "r²SCAN on a slab, with HSE06 for the band edges that are marked so", "program": "dft", "known_error": "In our tests on ten faces, ionisation energies were on average 0.4 eV off in HSE06 and 0.8 in r²SCAN, and up to 1.1 and 1.7 too low (MgO), and seven faces' affinities 0.3 and 0.4 eV off on average, and up to 0.9 and 1.2; the surface energy is untested."}, "notes": ["The band edges are the crystal's own, and leave out the face's states in the gap.", "The cut isn't flat, but goes round some atoms.", "The cut breaks 21.0 Na–O (2.30 to 2.57 Å) bonds per nm², for the two new faces together.", "The slab is bare and stoichiometric. A learned potential (PET-OMat) chose its cut and starting positions, from which r²SCAN relaxed it, with its middle held. A reconstruction may have been missed.", "The values leave out spin–orbit coupling.", "The remaining notes are on the crystal's structure and ground state.", "The gap in r²SCAN is typically 20 to 30% too narrow, by our tests."], "caution": "Some of these results are doubtful; see the notes after them.", "values": {"surface_energy_J_per_m2": 0.77, "ionisation_energy_eV": 5.04, "electron_affinity_eV": 2.29, "ionisation_energy_hse06_eV": 5.77, "electron_affinity_hse06_eV": 2.0, "gap_at_face_eV": 1.98, "filled_surface_states_above_valence_top_eV": 0.76, "tensile_surface_stress_averaged_over_directions_N_per_m": -0.3, "outer_atoms_move_out_from_slab_middle_A": {"O": -0.07, "Na": {"least": -0.43, "greatest": -0.1}}}, "structure": {"cell": {"a": 5.859, "b": 5.871, "c": 8.818, "alpha": 82.22, "beta": 71.16, "gamma": 68.53}, "sites": [["Na", "2i", 0.0195, 0.2644, 0.4359], ["Na", "2i", 0.112, 0.7205, 0.1956], ["Na", "2i", 0.255, 0.2433, 0.0076], ["Na", "2i", 0.4379, 0.2485, 0.596], ["Sn", "2i", 0.3405, 0.7212, 0.7648], ["O", "2i", 0.1244, 0.517, 0.8045], ["O", "2i", 0.2012, 0.986, 0.6201], ["O", "2i", 0.3221, 0.4797, 0.372], ["O", "2i", 0.3506, 0.8401, 0.9573]], "relaxed_in": "r²SCAN", "starting_structure": "a measured one from the Crystallography Open Database", "slab": {"atoms": 198, "thickness_A": 18.2, "surface_cell": {"a": 9.69, "b": 16.69, "gamma": 89.8}}}, "ground_state": {"method": "r²SCAN", "program": "dft", "energy_above_hull_meV_per_atom": 26, "magnetic_order": "none"}, "notes_on_the_results": {"notes": ["Relaxing moves Na atoms by up to 1.9 Å, so the values are of a face that has rearranged, and may no longer end as it was cut."]}, "run_times": {"this_property": ["The learned potential PET-OMat, first guess at the structure, which DFT may not use (18 atoms): 10 s on 4 vCPUs (AMD EPYC).", "The learned potential PET-OMat, screening and relaxations of candidate slabs, 3 runs (at most 128 atoms): from 70 s (1 face) to 10 min (19 faces) on 16 vCPUs, summing to 15 min.", "r²SCAN relaxation in a fixed cell (54 atoms, 6 k-points, cell with vacuum, 4 steps): 3 s on one H100 GPU.", "r²SCAN single point, 2 runs: 24 s (18 atoms, 72 k-points) and 52 s (54 atoms, 12 k-points, cell with vacuum) on 4 vCPUs (Intel Xeon).", "r²SCAN relaxation in a fixed cell, 5 runs (cell with vacuum): from 23 s (54 atoms, 6 k-points, 4 steps) to 4.1 min (198 atoms, 2 k-points, 8 steps) on 16 vCPUs (Intel Xeon), summing to 9.5 min.", "r²SCAN single point, 9 runs: from 13 s (18 atoms, 90 k-points) to 4.0 min (198 atoms, 6 k-points, cell with vacuum) on 16 vCPUs (Intel Xeon), summing to 11 min.", "r²SCAN single point (18 atoms, 60 k-points): 30 s on 4 vCPUs (Intel Xeon).", "r²SCAN single point with band energies, 3 runs (cell with vacuum): from 86 s (54 atoms, 12 k-points, bands at 29 k-points) to 10 min (198 atoms, 6 k-points, bands at 14 k-points) on 16 vCPUs (Intel Xeon), summing to 13 min.", "r²SCAN single point with band energies, 2 runs (18 atoms, bands at 1 k-point): 13 s (32 k-points) and 15 s (40 k-points) on 4 vCPUs (Intel Xeon).", "HSE06 single point with band energies (18 atoms, 40 k-points, bands at 3 k-points): 47 s on 16 vCPUs (Intel Xeon).", "HSE06 single point, 3 runs (cell with vacuum): from 72 s (36 atoms, 6 k-points) to 5.2 min (126 atoms, 2 k-points) on 16 vCPUs (Intel Xeon), summing to 8.8 min.", "Together these used 15 vCPU-hours and 3 s of an H100.", "These runs were for 3 cuts of its faces together."]}}